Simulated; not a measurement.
{"material": "amorphous Hf₅₆Al₃₅Si₉ oxynitride with 30% N", "nominal_atomic_percent": {"Al": 13.53, "Hf": 21.65, "N": 18.4, "O": 42.94, "Si": 3.48}, "how_its_cells_were_made": "The learned potential PET-MAD-S 1.6 cooled 6 melts of about 100 atoms (starting temperature 4000 to 4400 K) at 88 to 260 K/ps, with its pressure corrected to DFT's, to 45% of their starting temperature, and then to 300 K in a few ps. VASP, in r²SCAN+rVV10 without spin, then relaxed each glass's atoms and volume at 0 K. Springs kept the hot anions from pairing. So fast a quench leaves more disorder than a real glass has, and the composition may really crystallise or unmix.", "cell": "Number 3 of 6. One cell's values scatter about the glass's.", "atoms_in_the_cell": {"Al": 14, "Hf": 22, "N": 18, "O": 44, "Si": 3}, "structure": {"method": "A learned potential's quench, last relaxed in r²SCAN+rVV10 by our DFT code.", "cubic_cell_side_angstrom": 10.781, "positions_angstrom": {"Al": [[8.77, 0.43, 4.2], [2.97, 7.85, 8.45], [0.82, 10.05, 4.17], [10.52, 7.5, 1.32], [8.67, 9.35, 6.68], [8.58, 1.76, 6.95], [0.53, 2.75, 7.76], [4.45, 0.95, 0.41], [5.27, 7.97, 10.08], [2.03, 9.49, 0.24], [2.46, 6.47, 0.43], [0.99, 5.1, 6.0], [1.23, 1.38, 10.7], [0.47, 8.13, 6.76]], "Hf": [[5.89, 3.88, 0.06], [6.8, 0.26, 9.02], [0.03, 2.6, 4.41], [6.95, 9.92, 1.27], [5.53, 2.15, 2.82], [8.95, 1.68, 1.18], [2.53, 4.35, 9.21], [8.08, 6.65, 0.2], [2.71, 4.83, 3.52], [3.9, 10.1, 3.38], [5.84, 4.89, 5.07], [3.24, 2.02, 5.29], [3.72, 7.48, 5.11], [2.92, 0.49, 8.59], [0.17, 4.18, 1.24], [9.82, 9.76, 9.54], [6.48, 7.36, 7.52], [5.93, 3.37, 7.73], [5.36, 6.86, 2.09], [8.03, 4.56, 2.63], [5.91, 10.66, 6.08], [8.79, 5.71, 6.0]], "N": [[6.99, 7.98, 1.53], [4.25, 7.02, 0.45], [5.21, 0.19, 1.9], [7.16, 3.27, 9.42], [7.1, 4.9, 6.91], [6.87, 9.49, 7.64], [10.64, 9.61, 5.74], [8.28, 0.19, 10.55], [0.66, 1.65, 6.3], [9.61, 5.84, 1.56], [4.58, 5.71, 3.71], [9.34, 0.22, 7.69], [2.61, 9.42, 1.94], [6.75, 1.53, 7.23], [1.86, 4.63, 0.27], [2.06, 6.49, 2.36], [6.72, 5.32, 1.22], [1.69, 2.2, 9.1]], "O": [[4.55, 4.04, 9.17], [2.92, 9.31, 9.46], [2.79, 0.59, 0.1], [8.91, 5.46, 9.37], [10.21, 4.31, 5.36], [9.39, 3.09, 2.74], [1.04, 3.73, 2.95], [9.38, 8.28, 0.13], [8.17, 7.6, 6.34], [4.69, 8.28, 3.41], [0.53, 10.48, 10.61], [10.71, 6.52, 6.32], [1.19, 7.82, 0.25], [4.7, 7.86, 8.39], [9.48, 3.07, 8.01], [0.23, 1.99, 1.14], [2.52, 6.35, 9.21], [4.6, 2.63, 0.98], [3.89, 0.94, 6.94], [9.98, 8.47, 8.04], [7.16, 2.72, 1.4], [8.89, 1.9, 5.21], [8.03, 0.42, 2.59], [4.47, 9.39, 5.56], [7.76, 10.19, 5.22], [6.66, 3.47, 3.84], [5.22, 6.65, 6.13], [2.13, 8.66, 4.27], [1.22, 4.38, 7.62], [10.47, 0.58, 3.65], [0.19, 8.53, 2.73], [4.93, 1.05, 9.47], [2.32, 0.47, 4.28], [2.29, 5.96, 5.15], [1.19, 10.39, 7.97], [7.77, 5.71, 4.28], [1.91, 3.55, 5.18], [9.49, 3.3, 10.66], [5.09, 0.97, 4.47], [3.8, 2.95, 3.49], [2.24, 7.96, 6.89], [6.75, 7.05, 9.5], [4.67, 3.55, 6.08], [5.89, 9.63, 10.31]], "Si": [[0.11, 0.13, 6.86], [8.73, 3.87, 9.32], [1.83, 8.12, 2.7]]}}, "density": {"method": "The volume that VASP's r²SCAN+rVV10 gave after the learned potential's quench.", "known_error": "It was 4% from the measured density (root mean square) in 45 oxide glasses and dense films.", "g_per_cm3": 7.08}, "thermal_conductivity": {"method": "Calculated by the harmonic theory of Allen and Feldman, in r²SCAN+rVV10 without spin, by our plane-wave PAW DFT code. That relaxed the cell's atoms again at its volume, to 0.003 eV/Å, and found its force constants by perturbation theory, at 500 eV and Γ. They were interpolated to 4×4×4 wavevectors, with the long-ranged forces of the Born charges. A mode's diffusivity sums its couplings to the others by the heat flux, and we gave that sum's delta function a Gaussian's standard deviation of 1.3 meV, which is four spacings of the lower half of the modes. The modes have Bose–Einstein statistics, and the structure is frozen at every temperature. Anharmonicity, the long free paths of sound waves, any electrons' heat and a film's interfaces are left out.", "known_error": "It usually reads low, and it failed its check on films. For about 55 bulk oxide glasses at room temperature, it gave a median 0.8 of the measured value, and 0.65 to 1.1 for eight in ten. About a quarter of those were measured as diffusivities, which we multiplied by our own heat capacities. For 19 oxide and nitride films the median was 0.8 too, but that range was 0.5 to 1.6, and it predicted the changes between one laboratory's films no better than assuming none. In–Zn and In–Ga–Zn oxides read 0.45 to 0.75, and no oxide of Hf or Zr could be checked. Other temperatures are nearly unchecked, and the cold values can be much lower still, as Si₃N₄'s was at 100 K.", "at_300_k_w_per_m_k": 0.764, "along_x_y_and_z_at_300_k_w_per_m_k": [0.716, 0.791, 0.786], "by_temperature_w_per_m_k": {"100 K": 0.36, "150 K": 0.503, "200 K": 0.615, "250 K": 0.701, "300 K": 0.764, "400 K": 0.847, "500 K": 0.896, "600 K": 0.925}}, "dielectric_response": {"method": "Perturbation theory in r²SCAN+rVV10 by our DFT code, on a shifted 2×2×2 mesh, with the ions' part from the harmonic modes at Γ. One soft mode can dominate that part in a cell.", "known_error": "These weren't themselves checked against measurements. In 356 oxide cells both constants were a median 2% above those of a method in VASP, whose static constant erred by about 25% against measured oxides. That one was 1.6 to 1.8 times too high for five of nine films with much La or Zr, and only 0.4 to 0.6 of the four highest measured constants, those of Nb₂O₅, SrTa₂O₆, LaLuO₃ and a bismuth borate.", "electronic_dielectric_constant": 4.31, "static_dielectric_constant": 16.4, "mean_born_charges_e": {"Al": 2.91, "Hf": 4.69, "N": -2.82, "O": -2.33, "Si": 3.08}}, "notes_on_the_results": {"remarks": ["1 of the 6 melts showed Bragg peaks at first, and ended amorphous only when cooled again, faster."]}, "run_times": ["r²SCAN+rVV10 relaxation, perturbation theory with a field and Allen–Feldman sums in our DFT code (101 atoms): 707 s on 16 vCPUs (AMD EPYC)."]}